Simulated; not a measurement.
{"formula": "Rb3TlAu6Se5", "space_group": "P31m", "property": "electric field gradients and quadrupole couplings", "method": {"name": "r²SCAN+rVV10", "program": "dft", "known_error": "These runs use's own PAW data, which differ from the ground state's."}, "notes": ["The gradients are for atoms at rest. Vzz is the tensor's principal value of largest size. A coupling is the size of eQVzz/h, for the isotope's tabulated quadrupole moment Q (Stone, IAEA, INDC(NDS)-0833, 2021). A site's number counts its element's sites in the structure's order.", "Spin–orbit coupling is left out, which can move the gradients at and beside Tl and Au. In our tests it moved some heavy elements' by next to nothing, and Bi's in Bi₂Se₃ by over half.", "We haven't compared a gradient at Tl with measurement, so the known error doesn't cover it.", "The remaining notes are on the crystal's structure and ground state.", "The gap in r²SCAN+rVV10 is typically 20 to 30% too narrow, by our tests.", "With spin–orbit coupling a gap in r²SCAN+rVV10 is usually too narrow, so it needn't be nearer the real one than the gap without."], "structure": {"cell": {"a": 10.167, "c": 5.065}, "sites": [["Rb", "3c", 0.3915, 0, 0], ["Tl", "1a", 0, 0, 0.4305], ["Au", "6d", 0.1687, 0.7177, 0.5288], ["Se", "2b", "1/3", "2/3", 0.2506], ["Se", "3c", 0.7592, 0, 0.8151]], "relaxed_in": "r²SCAN+rVV10", "starting_structure": "a calculated one, made by putting other elements into a structure from the Materials Project or the Crystallography Open Database and relaxing it with the learned potential PET-OMat"}, "values": {"sites": {"Rb": {"Vzz_1e21_V_per_m2": 2.45, "asymmetry": 0.69, "isotope": "87Rb", "quadrupole_coupling_size_MHz": 7.92, "highest_NQR_line_MHz": 4.26}, "Tl": {"Vzz_1e21_V_per_m2": -10.1, "asymmetry": 0.0}, "Au": {"Vzz_1e21_V_per_m2": -46.4, "asymmetry": 0.14, "Vzz_axis": "towards a neighbouring Se", "isotope": "197Au", "quadrupole_coupling_size_MHz": 614, "highest_NQR_line_MHz": 308}, "Se1": {"Vzz_1e21_V_per_m2": -3.66, "asymmetry": 0.0}, "Se2": {"Vzz_1e21_V_per_m2": -21.0, "asymmetry": 0.36}}}, "ground_state": {"method": "r²SCAN+rVV10", "program": "dft", "energy_above_hull_meV_per_atom": 32, "magnetic_order": "none"}, "notes_on_the_results": {"notes": ["Among the atoms of Au, Vzz lies along 6 different directions.", "By Löwdin's projections in the DFT code, Au's d orbitals hold 9.74 electrons, and dxy + dx²−y² − (dxz + dyz)/2 − dz² is +0.21, with z along the axis of Vzz. These counts move charge from anions to cations, so they compare only between sites with like neighbours, and to about 0.03 electron. A positive imbalance makes Vzz more positive, but uneven p orbitals, which aren't counted, often outweigh it.", "The gradient at Au is less sure than the known error says. Those of linear gold(I) were 11 to 38% too small, and those of square-planar gold(III) up to 1.9 mm/s off, most of all where the measured one is near zero."]}, "run_times": {"this_property": ["r²SCAN+rVV10 single point with electric field gradients (15 atoms, 128 k-points): 80 s on 4 vCPUs (Intel Xeon).", "r²SCAN+rVV10 single point (15 atoms, 128 k-points): 41 s on 16 vCPUs (Intel Xeon).", "Together these used 16 vCPU-minutes."]}}